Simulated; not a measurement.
{"formula": "AlF3", "space_group": "Pm-3m", "property": "effective masses", "method": {"name": "r²SCAN without spin–orbit coupling or phonons, as the bare bands' conductivity masses, averaged over each edge's carriers at 300 K", "program": "The DFT code and BoltzTraP2 26.3.1", "known_error": "In our tests against HSE06 with spin–orbit coupling, r²SCAN's mean masses were 8% off for the electrons of 12 semiconductors and 13% off for the holes of nine, which were mostly too light."}, "notes": ["The distance to the next band is the least at one k-point, among the states within 0.1 eV of the edge.", "The remaining notes are on the crystal's structure and ground state.", "A real form can lie above another if it is made at high pressure or temperature. DFT can also misrank two forms, as r²SCAN puts rutile above anatase, and hcp Co above bcc.", "The gap of a halide in r²SCAN is typically 25 to 35% too narrow, by our tests."], "structure": {"cell": {"a": 3.596}, "sites": [["Al", "1a", 0, 0, 0], ["F", "3d", 0.5, 0, 0]], "relaxed_in": "r²SCAN", "starting_structure": "a calculated one from the Materials Project"}, "values": {"electron_mass_mₑ": 0.58, "electron_density_of_states_mass_mₑ": 0.57, "effective_density_of_conduction_states_at_300_K_per_cm3": 1.1e+19, "conduction_bottom_at": "Γ", "distance_to_the_next_conduction_band_eV": 4.35, "hole_mass_mₑ": 2.9, "hole_density_of_states_mass_mₑ": 14, "effective_density_of_valence_states_at_300_K_per_cm3": 1.3e+21, "valence_top_at": "R", "distance_to_the_next_valence_band_eV": 0.0}, "ground_state": {"method": "r²SCAN", "program": "dft", "energy_above_hull_meV_per_atom": 10, "magnetic_order": "none"}, "notes_on_the_results": {"notes": ["Three bands meet at the valence top.", "The remaining notes are on the crystal's structure and ground state.", "The crystal's relaxation began in space group P321 with 12 atoms in the primitive cell, and ended within 0.03 Å of the higher symmetry of space group Pm-3m.", "The crystal lies 10 meV per atom above another structure of this formula, a measured one (COD 1000467) in space group R-3c."]}, "run_times": {"this_property": ["r²SCAN single point with band energies, 6 runs (4 atoms, 256 k-points): from 4 s (bands at 143 k-points) to 6 s (bands at 320 k-points) on 4 vCPUs, summing to 29 s.", "BoltzTraP2, band interpolation and Boltzmann transport (4 atoms, 4 bands, 308 irreducible k-points): 13 s on 4 vCPUs (AMD EPYC).", "Together these used 2.8 vCPU-minutes."]}}